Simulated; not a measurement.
{"formula": "TeO2", "space_group": "C2/c", "property": "point defect", "of": {"defect": "Sb on Te's site"}, "method": {"name": "r²SCAN+rVV10 supercell at one k-point, searched from several starting structures in PBEsol, corrected for its size, and set against HSE06's band edges", "program": "VASP 6.6.1, with our DFT code for the band edges and the permittivity, and pydefect 0.10.1 for the correction", "known_error": "Twenty donors' levels were 0.15 eV from measured ones on average, but the seven deeper than 0.1 eV were 0.4 off and the worst 1.4, and localised holes were up to 0.8 eV too deep; formation energies were 0.5 eV off for Schottky and Frenkel pairs, nearly all in halides, and a like calculation of neutral oxygen vacancies was 0.8 eV off."}, "notes": ["Charges from +1 to −1 were calculated, in a supercell of 48 atoms whose images lie 9.5 Å apart. There, at one mean-value k-point, away from Γ, VASP relaxed eight defect structures with PBEsol, and then, with r²SCAN+rVV10, the best at each charge that the defect held. A relaxation stops, often at its first step in the second functional, once it is predicted to gain under 4 meV more in the first or 8 meV in the second, and that gain is counted. One that runs out of steps may have up to 50 meV left. The size correction (after Kumagai and Oba) uses a static permittivity of 5 to 21 by axis.", "The remaining notes are on the crystal's structure and ground state.", "The gap in r²SCAN+rVV10 is typically 20 to 30% too narrow, by our tests."], "caution": "Some of these results are doubtful; see the notes after them.", "values": {"host_band_gap_eV": 3.77, "stable_charges": [1, 0, -1], "transition_levels": [{"charges": "+1/0", "above_valence_band_eV": null, "below_conduction_band_eV": null}, {"charges": "0/-1", "above_valence_band_eV": 1.13, "below_conduction_band_eV": 2.64, "kind": "hole localised at the defect"}], "formation_energy_with_fermi_level_at_valence_band_top_eV": {"+1": 0.92, "0": 1.44, "-1": 2.57}, "formation_energy_with_fermi_level_in_mid_gap_eV": 0.69, "growth_for_these_energies": {"favours_the_defect": "most", "chemical_potentials_from_elements_at_0_K_eV": {"Sb": -1.38, "Te": 0.0}, "in_equilibrium_with": ["solid SbO₂ from the Materials Project"]}, "unpaired_electrons": {"+1": 0, "0": 1, "-1": 0}}, "structure": {"cell": {"a": 7.236, "b": 4.925, "c": 5.256, "beta": 101}, "sites": [["Te", "4e", 0, 0.1785, 0.25], ["O", "8f", 0.1559, 0.0791, 0.6155]], "relaxed_in": "r²SCAN+rVV10", "starting_structure": "a calculated one from the Alexandria database"}, "ground_state": {"method": "r²SCAN+rVV10", "program": "our DFT code", "energy_above_hull_meV_per_atom": 11, "magnetic_order": "none"}, "notes_on_the_results": {"notes": ["Aligned by the mean electrostatic potential, HSE06's valence-band top lies 0.49 eV below r²SCAN+rVV10's, and its conduction-band bottom 0.29 eV above r²SCAN+rVV10's, whose gap is 2.99 eV with the supercell's settings. These values leave out spin–orbit coupling, which narrows the ground state's gap by 0.05 eV. Unless it is said below, a deep level stays put while those edges move, so its depth changes by that edge's shift.", "The level (+1/0) isn't settled, since if the localised hole comes out too deep, it comes out too near the valence band. The crossing (+1/−1) doesn't depend on that, and lies 0.83 eV above the valence-band top. At the level (0/−1) the hole is localised on a single Sb (one with 4 O neighbours). Its energy is taken from the orbital that it empties, in the distorted cell with that orbital filled, since r²SCAN would spread it out, and moves with the valence-band top from r²SCAN to HSE06. In our tests holes that spread this far over their neighbours came out 0.2 to 0.3 eV too deep in a cell of the usual size.", "At a charge of −1, it has 4 O at 2.02 to 2.18 Å, where Te had 4 O at 1.92 to 2.09 Å. At a charge of +1, it has 6 O at 1.99 to 2.04 Å, where Te had 4 O at 1.92 to 2.09 Å, and 2 O atoms have moved 0.9 to 1.0 Å towards the defect's site. At a charge of 0 the defect has the localised hole. 35% of its orbital is on one Sb, with 38% in all on four O nearby. The Sb's 4 bonds to O, of 2.02 to 2.18 Å, shorten by between 0.06 and 0.10 Å.", "The following capture's numbers are only for information, and aren't settled, since the carrier is loosely trapped, and in GaN such a one's emission came out 0.8 eV too low. At a charge of 0 the defect can capture an electron from the conduction-band bottom, which frees 2.64 eV. The atoms then move, by 3.2 amu^½ Å in mass-weighted distance, and give 0.77 eV to phonons, so the emission peaks at 1.87 eV. Of that relaxation, 0.27 eV is the correction for the cell's size, mostly for the ions' polarisation beyond it. The motion and its forces are only those within the cell. By the forces that set off that motion, the phonons' mean energy is 57 meV, and so the Huang–Rhys factor is 14. That makes the band 0.50 eV wide at half its height in the cold, and 0.55 eV at 300 K. The two states' parabolas cross 1.1 eV up, which is the classical barrier to capture without light. Any error in HSE06's gap passes into these energies.", "These numbers aren't settled, and are only for information. Counted from the valence-band top, the runs put the level (+1/0) at 0.53 eV.", "O₂ is taken as no richer than at 1000 K and 1 bar, and all else is at 0 K. With the Fermi level less than 1.20 eV below the conduction-band bottom its energy is below zero, so it would form until it had pushed the Fermi level back.", "Only the nearest neighbours are listed, so longer bonds may be left out. HSE06 often makes so wide a gap too narrow, by a few tenths of an eV or, in the widest, by over 2 eV, so levels may lie further from one edge or both than is given, and one just inside the true gap may be missed. The edges' error also passes into the formation energies of charged states, and of those with a shallow or localised carrier.", "The remaining notes are on the crystal's structure and ground state.", "The crystal lies 11 meV per atom above another structure of this formula, a measured one (COD 1530871) in space group P4_32_12, whose strongest bonds, judged by their lengths, form a three-dimensional network."]}, "run_times": {"this_property": ["Our DFT code, r²SCAN single point, 2 runs (6 atoms): 4 s (128 k-points) and 5 s (400 k-points) on 4 vCPUs (AMD EPYC).", "Our DFT code, r²SCAN single point with band energies, 3 runs (6 atoms, 128 k-points): from 5 s (bands at 58 k-points) to 10 s (bands at 180 k-points) on 4 vCPUs (AMD EPYC), summing to 20 s.", "Our DFT code, HSE06 single point with band energies (6 atoms, 75 k-points, bands at 4 k-points): 20 s on 16 vCPUs (AMD EPYC).", "Our DFT code, r²SCAN single point with band energies (6 atoms, 192 k-points, bands at 4 k-points): 8 s on 4 vCPUs (AMD EPYC).", "Our DFT code, r²SCAN DFPT Γ-point phonons, permittivity and Born charges with their ground state (6 atoms, 128 k-points, further k-points of its own for the field's response): 16 s on 16 vCPUs (AMD EPYC).", "pydefect, finite-size charge corrections, 14 runs: 2 to 4 s each on 4 vCPUs (AMD EPYC), summing to 41 s.", "Its runs, timed or not, include those on the perfect crystal, and any on an element, but not those behind its hull of competing phases."]}}